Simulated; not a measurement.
{"formula": "Ba2Cu6P5", "space_group": "I4/mmm", "property": "electric field gradients and quadrupole couplings", "method": {"name": "r²SCAN", "program": "dft", "known_error": "In our tests on 74 crystals, 83 quadrupole couplings of various elements lay typically 10% from the measured ones, and within 25% four times in five, though small ones can be far off."}, "notes": ["The gradients are for atoms at rest. Vzz is the tensor's principal value of largest size. A coupling is the size of eQVzz/h, for the isotope's tabulated quadrupole moment Q (Stone, IAEA, INDC(NDS)-0833, 2021). A site's number counts its element's sites in the structure's order."], "caution": "Some of these results are doubtful; see the notes after them.", "structure": {"cell": {"a": 3.96, "c": 29.803}, "sites": [["Ba", "4e", 0, 0, 0.1475], ["Cu", "4d", 0, 0.5, 0.25], ["Cu", "8g", 0, 0.5, 0.0453], ["P", "2a", 0, 0, 0], ["P", "4e", 0, 0, 0.2913], ["P", "4e", 0, 0, 0.4148]], "relaxed_in": "r²SCAN", "starting_structure": "a calculated one, made by putting other elements into a structure from the Materials Project or the Crystallography Open Database and relaxing it with the learned potential PET-OMat"}, "values": {"sites": {"Ba": {"Vzz_1e21_V_per_m2": -2.82, "asymmetry": 0.0, "isotope": "137Ba", "quadrupole_coupling_size_MHz": 16.1, "highest_NQR_line_MHz": 8.04}, "Cu1": {"Vzz_1e21_V_per_m2": 0.75, "asymmetry": 0.0, "Vzz_axis": "along c", "isotope": "63Cu", "quadrupole_coupling_size_MHz": 4.0, "highest_NQR_line_MHz": 2.0}, "Cu2": {"Vzz_1e21_V_per_m2": -3.2, "asymmetry": 0.57, "Vzz_axis": "at right angles to c", "isotope": "63Cu", "quadrupole_coupling_size_MHz": 17.0, "highest_NQR_line_MHz": 8.98}, "P1": {"Vzz_1e21_V_per_m2": 1.71, "asymmetry": 0.0}, "P2": {"Vzz_1e21_V_per_m2": 0.87, "asymmetry": 0.0}, "P3": {"Vzz_1e21_V_per_m2": 0.58, "asymmetry": 0.0}}}, "ground_state": {"method": "r²SCAN", "program": "dft", "energy_above_hull_meV_per_atom": 30, "magnetic_order": "none"}, "notes_on_the_results": {"notes": ["By Löwdin's projections, Cu1's d orbitals hold 9.65 electrons, and dxy + dx²−y² − (dxz + dyz)/2 − dz² is −0.02, with z along the axis of Vzz; Cu2's d orbitals hold 9.68 electrons, and dxy + dx²−y² − (dxz + dyz)/2 − dz² is 0.00, with z along the axis of Vzz. These counts move charge from anions to cations, so they compare only between sites with like neighbours, and to about 0.03 electron. A positive imbalance makes Vzz more positive, but uneven p orbitals, which aren't counted, often outweigh it.", "At Ba, P1, P2 and P3, a coarser mesh of k-points may change the gradient by up to a quarter, or by 0.04 × 10²¹ V/m² where it is small."]}, "run_times": {"this_property": ["r²SCAN single point with electric field gradients (13 atoms, 1,024 k-points): 19 s on 16 vCPUs (AMD EPYC).", "r²SCAN single point with electric field gradients (13 atoms, 400 k-points): 29 s on 4 vCPUs (AMD EPYC).", "r²SCAN single point (13 atoms, 400 k-points): 39 s on 4 vCPUs (AMD EPYC).", "Together these used 9.6 vCPU-minutes."]}}